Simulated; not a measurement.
{"formula": "C13H14Cl2CoN2", "space_group": "Imm2", "property": "electronic permittivity and Born charges", "method": {"name": "HSE06 perturbation theory, with the ions held, on the structure from r²SCAN+rVV10, in its magnetic order and averaged over that order's domains", "program": "dft", "known_error": "In our tests of HSE06 on 15 magnetic insulators, beside four in which it gave no value or didn't finish, the electronic permittivity was typically 6% from the measured one, and no crystal's mean error was much over 10%, except in two compounds of Eu, whose values were 20 and 51% too high, but no tested crystal was molecular or hydrogen-bonded or was made of layers or chains."}, "notes": ["The indices and the reflectance, at normal incidence, hold well below the gap and above the vibrations, and the polarisability is by Clausius and Mossotti's relation. A single permittivity is a mean over directions, and the single index and the reflectance follow from the mean electronic permittivity. The principal indices are listed lowest first, and the birefringence is their spread.", "Tensors have x along a and y in the plane of a and b, and a Born tensor is that of the atom at its site's listed position, with a row for each direction of the field. An element's sites are numbered in the structure's order.", "The structure's stability wasn't tested in HSE06.", "The remaining notes are on the crystal's structure and ground state.", "Without a U, the gap in r²SCAN+rVV10 of a compound with moments on an open d shell can be several times too narrow.", "r²SCAN+rVV10 can choose the wrong magnetic order, or give one to a crystal that really has none."], "structure": {"cell": {"a": 11.464, "b": 12.582, "c": 4.319}, "sites": [["N", "4d", 0, 0.1389, 0], ["H", "4c", 0.4228, 0, 0.4584], ["H", "8e", 0.0713, 0.1376, 0.8584], ["H", "8e", 0.1869, 0.2387, 0.2233], ["H", "8e", 0.1863, 0.3932, 0.5804], ["Co", "2a", 0, 0, 0.244], ["C", "2b", 0, 0.5, 0.8103], ["C", "4d", 0, 0.2292, 0.2018], ["C", "4d", 0, 0.4022, 0.6086], ["C", "8e", 0.1051, 0.2721, 0.3036], ["C", "8e", 0.1045, 0.3582, 0.5048], ["Cl", "4c", 0.1657, 0, 0.5235]], "relaxed_in": "r²SCAN+rVV10", "starting_structure": "a measured one from the Crystallography Open Database"}, "values": {"electronic_permittivity": 3.04, "refractive_index": 1.74, "principal_refractive_indices": [1.66, 1.736, 1.828], "birefringence": 0.168, "reflectance_below_the_gap": 0.073, "electronic_polarisability_Å3_per_formula_unit": 30.1, "electronic_permittivity_tensor": [[3.01, 0, 0], [0, 3.34, 0], [0, 0, 2.76]], "born_charges_e": [{"site": "N", "mean": -0.99, "tensor": [[-0.36, 0, 0], [0, -1.75, -0.32], [0, -0.43, -0.85]]}, {"site": "H1", "mean": 0.03, "tensor": [[0.04, 0, 0.05], [0, 0.03, 0], [0.09, 0, 0.03]]}, {"site": "H2", "mean": 0.36, "tensor": [[0.26, -0.16, -0.04], [-0.18, 0.43, -0.01], [-0.18, 0.14, 0.39]]}, {"site": "H3", "mean": 0.1, "tensor": [[0.07, 0.05, 0.04], [0.06, 0.09, -0.09], [0.03, -0.07, 0.13]]}, {"site": "H4", "mean": 0.11, "tensor": [[0.04, -0.05, -0.01], [-0.03, 0.13, -0.03], [0, -0.05, 0.17]]}, {"site": "Co", "mean": 1.83, "tensor": [[1.75, 0, 0], [0, 2.22, 0], [0, 0, 1.51]]}, {"site": "C1", "mean": 0.01, "tensor": [[0.04, 0, 0], [0, -0.22, 0], [0, 0, 0.2]]}, {"site": "C2", "mean": 0.42, "tensor": [[0, 0, 0], [0, 0.83, 0.88], [0, 0.54, 0.44]]}, {"site": "C3", "mean": 0.08, "tensor": [[-0.14, 0, 0], [0, 0.43, 0.38], [0, 0.21, -0.06]]}, {"site": "C4", "mean": -0.15, "tensor": [[-0.01, -0.03, -0.04], [-0.14, -0.22, -0.04], [-0.15, 0.01, -0.22]]}, {"site": "C5", "mean": -0.1, "tensor": [[0.06, 0.05, -0.02], [0.13, -0.22, 0], [0.08, 0.09, -0.15]]}, {"site": "Cl", "mean": -1.08, "tensor": [[-1.25, 0, -0.16], [0, -0.95, 0], [-0.04, 0, -1.03]]}]}, "ground_state": {"method": "r²SCAN+rVV10", "program": "dft", "energy_above_hull_meV_per_atom": 147, "magnetic_order": "antiferromagnetic"}, "notes_on_the_results": {"notes": ["The remaining notes are on the crystal's structure and ground state.", "Its volume ends 5% smaller than in the measured structure from which it began. The calculation leaves out thermal and zero-point expansion."]}, "run_times": {"this_property": ["HSE06 single point (64 atoms, 9 k-points, spin-polarised): 73 s on 16 vCPUs (AMD EPYC).", "HSE06 DFPT permittivity and Born charges with their ground state (64 atoms, 9 k-points, further k-points of its own for the field's response, spin-polarised): 10 min on 32 vCPUs (AMD EPYC).", "Together these used 5.7 vCPU-hours."]}}